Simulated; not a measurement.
{"formula": "LaMgPt2Zn2", "space_group": "P-3m1", "property": "relaxed structure and formation energy", "method": {"name": "r²SCAN", "program": "our DFT code", "known_error": "On alloys and other crystals with few anions or none in our tests, it missed measured formation enthalpies by 0.05 eV per atom and volumes by 1.5% on average. Its competing phases and elements may have used any of our builds. Put on one zero, their energies agreed within 0.13 meV per atom in nine of ten, but about one magnetic run in fifty ended in another state."}, "notes": ["A learned potential took the relaxation's first steps, and DFT finished it. No distortion of lower symmetry was looked for, except any that an order of spins or orbitals brings, so the crystal may be unstable against one.", "The values with spin–orbit coupling rest on a further run, with no atom moved. All the others leave it out. In our tests on six compounds, our DFT code and VASP differed by 0.01 eV per atom on average in the coupling's effect on the formation energy.", "The hull is built from a list of measured and predicted phases of these elements, in the same method. Most of those were relaxed by a learned potential and then loosely by DFT, which in a few left the potential's cell as it was.", "In our tests the cohesive energies of 22 transition metals missed by 0.4 eV per atom on average, and a compound carries its elements' errors in proportion.", "The states at the Fermi level are averaged over about 0.1 eV.", "The formation energy is relative to double hcp La, hcp Mg, fcc Pt and hcp Zn.", "Our list of phases has no other structure of this formula, so none was compared."], "values": {"formation_energy_eV_per_atom": -0.862, "energy_above_hull_meV_per_atom": 0, "cohesive_energy_eV_per_atom": 4.19, "band_gap_eV": 0.0, "states_at_fermi_level_per_eV_per_atom": 0.3, "unenhanced_sommerfeld_coefficient_mJ_per_K2_per_mol_of_atoms": 0.71, "density_g_per_cm3": 9.84, "volume_Å3_per_atom": 19.24, "magnetic_order": "none", "formation_energy_with_spin_orbit_eV_per_atom": -0.839, "band_gap_with_spin_orbit_eV": 0.0, "states_at_fermi_level_with_spin_orbit_per_eV_per_atom": 0.31, "dimensions_of_bonding": 3, "is_polar": false, "nearest_neighbours_Å": {"Pt–Zn": 2.55, "Mg–Zn": 2.83, "La–Pt": 3.23}, "neighbours": {"La": "6 Pt at 3.23 Å, 6 Zn at 3.36 Å and 2 Mg at 3.44 Å", "Mg": "6 Zn at 2.83 Å, 6 Pt at 2.93 Å and 2 La at 3.44 Å", "Pt": "4 Zn (3 at 2.55 and 1 at 2.69 Å), 3 Mg at 2.93 Å and 3 La at 3.23 Å", "Zn": "4 Pt (3 at 2.55 and 1 at 2.69 Å), 3 Mg at 2.83 Å and 3 La at 3.36 Å"}, "shortest_distances_of_other_pairs_Å": {"Zn–Zn": 3.55, "Pt–Pt": 3.86}, "lowest_mixture_of_other_formulas": [{"formula": "La3Pt4Zn4", "space_group": "Immm", "share_of_atoms": 0.564, "formation_energy_eV_per_atom": -0.963, "structure_is_from": "the Materials Project"}, {"formula": "Mg3Pt2", "space_group": "C2/c", "share_of_atoms": 0.192, "formation_energy_eV_per_atom": -0.82, "structure_is_from": "our own calculations"}, {"formula": "Mg2PtZn3", "space_group": "R-3m", "share_of_atoms": 0.154, "formation_energy_eV_per_atom": -0.485, "structure_is_from": "Alexandria"}, {"formula": "LaPt2Zn4", "space_group": "P4_2/mnm", "share_of_atoms": 0.09, "formation_energy_eV_per_atom": -0.74, "structure_is_from": "Alexandria"}], "energy_above_that_mixture_meV_per_atom": -20}, "structure": {"cell": {"a": 4.401, "c": 6.883}, "sites": [["La", "1a", 0, 0, 0], ["Mg", "1b", 0, 0, 0.5], ["Pt", "2d", "1/3", "2/3", 0.2892], ["Zn", "2d", "1/3", "2/3", 0.6802]], "relaxed_in": "r²SCAN", "before_relaxation": {"source": "a calculated one from the Alexandria database", "space_group": "P-3m1", "cell": {"a": 4.447, "c": 6.867}, "sites": [["La", "1a", 0, 0, 0], ["Mg", "1b", 0, 0, 0.5], ["Pt", "2d", "1/3", "2/3", 0.2862], ["Zn", "2d", "1/3", "2/3", 0.6853]]}}, "notes_on_the_results": {"notes": ["The relaxed crystal is itself among the listed phases, one from Alexandria.", "No lower state came from starting with parallel spins."]}, "run_times": {"relaxation_and_ground_state": ["The learned potential PET-MAD, first guess at the structure, which DFT may not use (6 atoms): 14 s on 4 vCPUs (Intel Xeon).", "Our DFT code, r²SCAN single point, 5 runs (6 atoms): from 7 s (320 k-points, light settings) to 16 s (847 k-points) on 4 vCPUs (AMD EPYC), summing to 55 s.", "Our DFT code, r²SCAN relaxation (6 atoms, 450 k-points, 4 steps): 15 s on 4 vCPUs (AMD EPYC).", "Our DFT code, r²SCAN single point with band energies (6 atoms, 450 k-points, bands at 254 k-points): 21 s on 4 vCPUs (AMD EPYC).", "Our DFT code, r²SCAN single point with density of states (6 atoms, 240 k-points, 1,920-point k-mesh for the density of states): 12 s on 4 vCPUs (AMD EPYC).", "Our DFT code, r²SCAN+SOC single point with density of states (6 atoms, 240 k-points, 1,920-point k-mesh for the density of states): 19 s on 16 vCPUs (AMD EPYC).", "Together these used 13 vCPU-minutes."]}}